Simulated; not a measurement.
{"formula": "C13H24N2O", "space_group": "P2/c", "property": "band gap", "method": {"name": "HSE06, without phonons or spin–orbit coupling, but for the values that name the coupling", "program": "dft", "known_error": "In our tests on crystals of molecules or rare-gas atoms, HSE06's gap was 2 to 4.6 eV narrower than our G₀W₀'s and 3.8 narrower than one measured band gap, though 0.3 above one edge of absorption."}, "notes": ["Coordinates of k are in the reciprocal axes of the conventional cell."], "values": {"band_gap_eV": 6.17, "gap_type": "indirect", "valence_top_at": "Γ", "conduction_bottom_at": "zone-boundary point k = (0.5, 0, 0)", "least_direct_gap_eV": 6.21, "least_direct_gap_at": "zone-boundary point k = (0.5, 0, 0)", "band_gap_with_spin_orbit_eV": 6.17}, "structure": {"cell": {"a": 11.382, "b": 4.591, "c": 11.575, "beta": 97}, "sites": [["C", "2e", 0, 0.184, 0.25], ["C", "4g", 0.1443, 0.2895, 0.0101], ["C", "4g", 0.1727, 0.2206, 0.1398], ["C", "4g", 0.2388, 0.1697, 0.9402], ["C", "4g", 0.2966, 0.3287, 0.1866], ["C", "4g", 0.3616, 0.2808, 0.987], ["C", "4g", 0.3909, 0.2102, 0.1161], ["H", "4g", 0.0574, 0.2018, 0.9772], ["H", "4g", 0.0741, 0.4366, 0.7062], ["H", "4g", 0.1383, 0.527, -0.0007], ["H", "4g", 0.1696, -0.0159, 0.1515], ["H", "4g", 0.2165, 0.2262, 0.8486], ["H", "4g", 0.238, 0.0691, 0.4447], ["H", "4g", 0.2968, 0.4322, 0.6829], ["H", "4g", 0.3158, 0.2687, 0.2784], ["H", "4g", 0.3649, 0.518, 0.9754], ["H", "4g", 0.3967, -0.0271, 0.1273], ["H", "4g", 0.4285, 0.1883, 0.9372], ["H", "4g", 0.4778, 0.2977, 0.1496], ["O", "2e", 0, 0.9124, 0.25], ["N", "4g", 0.0852, 0.3434, 0.2068]], "relaxed_in": "r²SCAN+rVV10", "starting_structure": "a measured one from the Crystallography Open Database"}, "ground_state": {"method": "r²SCAN+rVV10", "program": "dft", "energy_above_hull_meV_per_atom": 58, "band_gap_eV": 5.11, "magnetic_order": "none"}, "notes_on_the_results": {"notes": ["At their nearest, the two edges' k-points lie 0.28 Å⁻¹ apart.", "Spin–orbit coupling doesn't change the gap in r²SCAN on this structure, and so is taken not to change HSE06's.", "The remaining notes are on the crystal's structure and ground state.", "Its volume ends 7% smaller than in the measured structure from which it began. The calculation leaves out thermal and zero-point expansion."]}, "run_times": {"this_property": ["HSE06 single point with band energies (80 atoms, 12 k-points, bands at 10 k-points): 43 s on 16 vCPUs (Intel Xeon).", "r²SCAN single point, 2 runs (80 atoms): 6 s (18 k-points) and 12 s (72 k-points) on 16 vCPUs (AMD EPYC).", "r²SCAN single point with band energies, 3 runs (80 atoms, 18 k-points): from 10 s (bands at 11 k-points) to 20 s (bands at 67 k-points) on 16 vCPUs (AMD EPYC), summing to 45 s.", "r²SCAN+SOC single point with band energies (80 atoms, 18 k-points, with a search for the band edges over many further k-points): 20 s on 16 vCPUs (AMD EPYC).", "Together these used 34 vCPU-minutes.", "Of these, the runs added for a study of the band edges with spin–orbit coupling (methods run: r²SCAN, r²SCAN+SOC) used 22 vCPU-minutes.", "A calculation may also rest on runs that weren't added for it."]}}